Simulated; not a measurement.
{"formula": "Ta2Ru3Ga", "space_group": "Cmmm", "property": "plasma frequency and Fermi velocity", "method": {"name": "r²SCAN", "program": "The DFT code and BoltzTraP2 26.3.1", "known_error": "In our tests on 28 metals, its plasma frequencies missed the measured ones by 13% in the median and were mostly too high, most of all in the magnets Fe and FeSn, at 1.7 and 2.6 times the measured."}, "notes": ["BoltzTraP2 interpolated the bands from 360 irreducible k-points. The sums over the Fermi surface are at 300 K, without spin–orbit coupling. The plasma frequency is Drude's, unscreened. All electrons are taken to have one mean free path λ, which isn't calculated. Correlations that make electrons heavier are left out."], "structure": {"cell": {"a": 4.327, "b": 13.018, "c": 3.19}, "sites": [["Ta", "4i", 0, 0.3365, 0], ["Ru", "2c", 0.5, 0, 0.5], ["Ru", "4j", 0, 0.1663, 0.5], ["Ga", "2a", 0, 0, 0]], "relaxed_in": "r²SCAN", "starting_structure": "a calculated one from the Alexandria database"}, "values": {"plasma_frequency_eV": 3.58, "rms_fermi_velocity_1e5_m_per_s": 3.65, "resistivity_times_mean_free_path_1e-16_ohm_m2": 15.4, "lowest_plasma_frequency_eV": 1.61, "highest_plasma_frequency_eV": 4.91, "resistivity_times_mean_free_path_along_best_axis_1e-16_ohm_m2": 8.19, "resistivity_times_mean_free_path_along_worst_axis_1e-16_ohm_m2": 58.2}, "ground_state": {"method": "r²SCAN", "program": "dft", "energy_above_hull_meV_per_atom": 98, "magnetic_order": "none"}, "notes_on_the_results": {"notes": ["The plasma frequency is 4.91 eV along c, 3.43 along a and 1.61 along b, with a root mean square of 3.58. On their own k-mesh, these sums have 0.55 states per eV and atom at the Fermi level.", "The resistivity times λ is 8.19 × 10⁻¹⁶ Ω m² along c, 18.1 along a and 58.2 along b, with a harmonic mean of 15.4."]}, "run_times": {"this_property": ["r²SCAN single point with band energies, 2 runs (6 atoms, 480 k-points): 13 s (bands at 152 k-points) and 20 s (bands at 320 k-points) on 4 vCPUs (Intel Xeon).", "r²SCAN single point with band energies (6 atoms, 480 k-points, bands at 360 k-points): 8 s on 16 vCPUs (Intel Xeon).", "BoltzTraP2, band interpolation and Boltzmann transport, 2 runs (6 atoms, 7 bands): 4 s (152 irreducible k-points) and 5 s (360 irreducible k-points) on 4 vCPUs (AMD EPYC).", "Together these used 4.9 vCPU-minutes."]}}